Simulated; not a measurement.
{"series": "Fluorite oxides with 4 Y on cation sites, 2 Si on cation sites and 2 anion vacancies, in a cell of 32 formula units, stress-free", "what_changes": "the host", "about": "These values are gathered from the members' own records, and the series may have further members that aren't given here. A pair of members is compared in the methods that have both. The methods disagree on it if two put it in opposite orders, each by more than any stated margin, and it's otherwise too close to tell if one is within that margin. Signs are counted likewise. A percentage is null where the mean size is within the margin. Agreement between methods doesn't show that they're right.", "quantities": [{"quantity": "the monoclinic (P2₁/c) phase's energy over the polar phase's, in meV per formula unit"}, {"quantity": "the tetragonal (P4₂/nmc) phase's energy over the polar phase's, in meV per formula unit"}, {"quantity": "the polar phase's gap, in eV", "methods_and_checks": ["DFT, from structures that the learned potential PET-MAD proposed. Each semilocal functional has its own relaxations, and any other method is a single point on those of r²SCAN+rVV10. The gap counts a defect's level. The nearest checks against measurements follow. The HSE06 gap, against a film of Hf0.5Zr0.5O2: 6% too high on 1 value (mark 10%). This met our marks."], "members": [{"member": "HfO2", "note": "Its own record lists a doubt. The cell that is listed as the polar phase is strongly distorted, and lies 27% of the way to the tetragonal phase.", "r²SCAN+rVV10": 4.4, "r²SCAN": 4.57, "PBEsol": 3.92, "LDA": 3.91, "HSE06": 5.53}, {"member": "ZrO2", "r²SCAN+rVV10": 4.24, "r²SCAN": 4.24, "PBEsol": 3.74, "LDA": 3.77, "HSE06": 5.34}], "agreement": {"margin": 0.03, "all methods": {"on_each_member's_sign": {"agree": 2, "disagree": 0}, "on_each_pair's_order": {"agree": 1, "disagree": 0}}, "r²SCAN against r²SCAN+rVV10": {"on_each_member's_sign": {"agree": 2, "disagree": 0}, "on_each_pair's_order": {"agree": 1, "disagree": 0}, "mean_difference": 0.085, "mean_absolute_difference_as_percent_of_the_mean_size": 2.0, "mean_absolute_difference_in_changes_between_members_as_percent_of_their_mean_size": 106.2}, "PBEsol against r²SCAN+rVV10": {"on_each_member's_sign": {"agree": 2, "disagree": 0}, "on_each_pair's_order": {"agree": 1, "disagree": 0}, "mean_difference": -0.49, "mean_absolute_difference_as_percent_of_the_mean_size": 11.3, "mean_absolute_difference_in_changes_between_members_as_percent_of_their_mean_size": 12.5}, "LDA against r²SCAN+rVV10": {"on_each_member's_sign": {"agree": 2, "disagree": 0}, "on_each_pair's_order": {"agree": 1, "disagree": 0}, "mean_difference": -0.48, "mean_absolute_difference_as_percent_of_the_mean_size": 11.1, "mean_absolute_difference_in_changes_between_members_as_percent_of_their_mean_size": 12.5}, "HSE06 against r²SCAN+rVV10": {"on_each_member's_sign": {"agree": 2, "disagree": 0}, "on_each_pair's_order": {"agree": 1, "disagree": 0}, "mean_difference": 1.11, "mean_absolute_difference_as_percent_of_the_mean_size": 25.8, "mean_absolute_difference_in_changes_between_members_as_percent_of_their_mean_size": 18.8}}}, {"quantity": "the barrier to uniform reversal across the cation planes, in meV per formula unit"}, {"quantity": "the barrier on the lowest free path found, in meV per formula unit"}, {"quantity": "the polarisation that reverses across the cation planes, in μC/cm²", "methods_and_checks": ["DFT, from structures that the learned potential PET-MAD proposed. Each semilocal functional has its own relaxations, and any other method is a single point on those of r²SCAN+rVV10. The nearest checks against measurements follow, for r²SCAN+rVV10. The polarisation by the tetragonal route, against spontaneous ones inferred from Y-doped HfO2 films: 12% off on 3 values (mark 20%). This met our marks. That polarisation, against √3 times the remanent one of (111) HfO2 films with Ce, Y or Zr: 2.1 times as large on 5 values (mark 20%); the changes are 46% off; 2 of 2 go the right way. This missed our marks. A remanent value counts only the part of a film that is polar and switches."], "members": [{"member": "HfO2", "note": "Its own record lists a doubt. The cell that is listed as the polar phase is strongly distorted, and lies 27% of the way to the tetragonal phase.", "r²SCAN+rVV10": 74.9, "r²SCAN": 77.8, "PBEsol": 74.5, "LDA": 74.5}, {"member": "ZrO2", "note": "Its own record lists a doubt. In r²SCAN, the reversed state of the route across the cation planes distorted past our own limits for counting it as that phase, or changed its variant.", "r²SCAN+rVV10": 76.5, "PBEsol": 76.7, "LDA": 77.9}], "agreement": {"all methods": {"on_each_member's_sign": {"agree": 2, "disagree": 0}, "on_each_pair's_order": {"agree": 1, "disagree": 0}}, "PBEsol against r²SCAN+rVV10": {"on_each_member's_sign": {"agree": 2, "disagree": 0}, "on_each_pair's_order": {"agree": 1, "disagree": 0}, "mean_difference": -0.1, "mean_absolute_difference_as_percent_of_the_mean_size": 0.4, "mean_absolute_difference_in_changes_between_members_as_percent_of_their_mean_size": 37.5}, "LDA against r²SCAN+rVV10": {"on_each_member's_sign": {"agree": 2, "disagree": 0}, "on_each_pair's_order": {"agree": 1, "disagree": 0}, "mean_difference": 0.5, "mean_absolute_difference_as_percent_of_the_mean_size": 1.2, "mean_absolute_difference_in_changes_between_members_as_percent_of_their_mean_size": 112.5}}}]}